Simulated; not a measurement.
{"formula": "Sn(PF6)F", "space_group": "P1", "property": "point defect", "of": {"defect": "F vacancy", "site": ["F", "1a", 0.5396, 0.9243, 0.868]}, "method": {"name": "r²SCAN+rVV10 supercell at one k-point, searched from several starting structures in PBEsol, corrected for its size, and set against HSE06's band edges", "program": "VASP 6.6.1, with our DFT code for the band edges and the permittivity, and pydefect 0.10.1 for the correction", "known_error": "Seven anion vacancies' levels were 0.6 eV from measured ones on average; formation energies were 0.5 eV off for Schottky and Frenkel pairs, nearly all in halides, and a like calculation of neutral oxygen vacancies was 0.8 eV off."}, "notes": ["The remaining notes are on the crystal's structure and ground state.", "The gap of a halide in r²SCAN+rVV10 is typically 25 to 35% too narrow, by our tests."], "caution": "Some of these results are doubtful; see the notes after them.", "structure": {"cell": {"a": 4.697, "b": 6.998, "c": 7.218, "alpha": 105.32, "beta": 103.42, "gamma": 90.5}, "sites": [["Sn", "1a", 0, 0, 0], ["Sn", "1a", 0.3491, 0.6933, 0.597], ["P", "1a", 0.5954, 0.5394, 0.0864], ["P", "1a", 0.887, 0.158, 0.5167], ["F", "1a", 0.0279, 0.9495, 0.4279], ["F", "1a", 0.0847, 0.1621, 0.7375], ["F", "1a", 0.1533, 0.2774, 0.4795], ["F", "1a", 0.3365, 0.4197, 0.1269], ["F", "1a", 0.3923, 0.5331, 0.8649], ["F", "1a", 0.4656, 0.7466, 0.1751], ["F", "1a", 0.5396, 0.9243, 0.868], ["F", "1a", 0.627, 0.0338, 0.5547], ["F", "1a", 0.6955, 0.1438, 0.2962], ["F", "1a", 0.7233, 0.3342, 0.9894], ["F", "1a", 0.7583, 0.3624, 0.6064], ["F", "1a", 0.8007, 0.5497, 0.301], ["F", "1a", 0.8573, 0.6612, 0.0399], ["F", "1a", 0.986, 0.7701, 0.7274]], "relaxed_in": "r²SCAN+rVV10", "starting_structure": "a guess, made by putting other elements into another crystal's structure, and relaxing or resizing it with learned potentials"}, "values": {"host_band_gap_eV": 6.24, "stable_charges": [1, -1], "further_charges_may_be_stable": true, "transition_levels": [{"charges": "+1/-1", "above_valence_band_eV": 4.05, "below_conduction_band_eV": 2.19}], "formation_energy_with_fermi_level_at_valence_band_top_eV": {"+1": -2.38, "0": 1.79, "-1": 5.72}, "formation_energy_with_fermi_level_in_mid_gap_eV": 0.74, "growth_for_these_energies": {"favours_the_defect": "most", "chemical_potentials_from_elements_at_0_K_eV": {"F": -3.48}, "in_equilibrium_with": ["elemental P", "solid Sn₃F₈ from the Materials Project"]}, "opposite_growth": {"chemical_potentials_from_elements_at_0_K_eV": {"F": -2.87}, "in_equilibrium_with": ["solid PF₅ from the Materials Project", "solid SnF₃ (structure by analogy)"], "adds_to_formation_energy_eV": 0.6}, "capture_of_a_carrier": {"charge_before": -1, "captures": "hole", "zero_phonon_line_eV": 3.93, "relaxation_energy_eV": 1.74, "mean_phonon_energy_meV": 27, "huang_rhys_factor": 64.6, "classical_barrier_to_nonradiative_capture_eV": 0.69, "emission_peak_if_radiative_eV": 2.2, "emission_width_at_300_K_eV": 0.74}}, "ground_state": {"method": "r²SCAN+rVV10", "program": "our DFT code", "energy_above_hull_meV_per_atom": 0, "magnetic_order": "none"}, "notes_on_the_results": {"notes": ["Charges from +1 to −3 were calculated, in a supercell of 90 atoms whose images lie 10.4 Å apart. There, at one mean-value k-point, away from Γ, VASP relaxed 16 defect structures with PBEsol, and then, with r²SCAN+rVV10, the best at each charge that the defect held. A relaxation stops, often at its first step in the second functional, once it is predicted to gain under 4 meV more in the first or 8 meV in the second, and that gain is counted. One that runs out of steps may have up to 50 meV left. The size correction (after Kumagai and Oba) uses a static permittivity of 10.9 to 17.9 by axis. Of three sites it is on the one that is lowest at a charge of +1, by 0.63 and 0.63 eV in PBEsol. Its other charges were started only there, and on another site its levels may differ. Of the 14 sites that F has, only three were calculated.", "Aligned by the mean electrostatic potential, HSE06's valence-band top lies 0.47 eV below r²SCAN+rVV10's, and its conduction-band bottom 0.40 eV above r²SCAN+rVV10's, whose gap is 5.38 eV with the supercell's settings. These values leave out spin–orbit coupling, which narrows the ground state's gap by 0.05 eV. Unless it is said below, a deep level stays put while those edges move, so its depth changes by that edge's shift.", "The level (+1/−1) takes more than one electron at once (negative U), and there the charge 0 lies 0.12 eV higher.", "At a charge of +1, its 2 nearest Sn (at first 2.15 to 2.18 Å away) move by 0.4 to 0.7 Å outwards. At a charge of −1, its 2 nearest Sn (at first 2.15 to 2.18 Å away) move by 0.2 to 0.4 Å inwards. At a charge of −2, with one unpaired electron and 76% of the atoms' spin on three Sn, its 2 nearest Sn (at first 2.15 to 2.18 Å away) move by 0.2 to 0.5 Å inwards. At a charge of −3, one Sn atom nearby moves 1.1 Å towards the site, and then has 3 F at 2.32 to 2.80 Å, while one other Sn atom moves 0.8 Å towards the site.", "At a charge of −1 the defect can capture a hole from the valence-band top, which frees 3.93 eV. The atoms then move, by 12.5 amu^½ Å in mass-weighted distance, and give 1.74 eV to phonons, so the emission peaks at 2.20 eV. Of that relaxation, 0.60 eV is the correction for the cell's size, mostly for the ions' polarisation beyond it. The motion and its forces are only those within the cell. By the forces that set off that motion, the phonons' mean energy is 27 meV, and so the Huang–Rhys factor is 65. That makes the band 0.51 eV wide at half its height in the cold, and 0.74 eV at 300 K. The two states' parabolas cross 0.69 eV up, which is the classical barrier to capture without light. Any error in HSE06's gap passes into these energies. This capture is at the level (0/−1), 3.93 eV above the valence-band top and 2.31 eV below the conduction-band bottom. That isn't among the levels above, since the state at a charge of 0 misses being stable by 0.12 eV where it comes nearest. In that state, with one unpaired electron and 86% of the atoms' spin on two Sn, its 2 nearest Sn (at first 2.15 to 2.18 Å away) move about 0.25 Å inwards. Stiff modes rule the phonons' mean energy, so the Huang–Rhys factor is a lower bound. The hole is taken from its band's edge, though by this method it first traps itself in this crystal, by 1.52 eV, which would lower the zero-phonon line by as much. In our tests in GaN, this method's emission peaks were 0.15 to 0.9 eV too low.", "At a charge of −2 or −3 the defect has more electrons than its kind usually holds. The extra electrons may be trapped on the host's atoms beside it, and no run shows whether they would be lower if trapped far away.", "A charge more negative than −1 would be unusual for this defect, and isn't counted. Whether a charge more negative than −1 is stable isn't known, since that turns on an energy that this method can't give.", "These numbers aren't settled, and are only for information. With the Fermi level at the valence-band top, the formation energy came out at 11.13 eV at a charge of −2 and 16.77 eV at −3. Counted from the valence-band top, the runs put the level (−1/−2) at 5.41 eV and the level (−2/−3) at 5.64 eV.", "F₂ is taken as no richer than at 1000 K and 1 bar, and all else is at 0 K. With the Fermi level less than 2.38 eV above the valence-band top, or less than 0.52 eV below the conduction-band bottom, its energy is below zero, so it would form until it had pushed the Fermi level back.", "Only the nearest neighbours are listed, so longer bonds may be left out. HSE06 often makes so wide a gap too narrow, by a few tenths of an eV or, in the widest, by over 2 eV, so levels may lie further from one edge or both than is given, and one just inside the true gap may be missed. The edges' error also passes into the formation energies of charged states, and of those with a shallow or localised carrier."]}, "run_times": {"this_property": ["Our DFT code, r²SCAN single point (18 atoms, 45 k-points): 16 s on 4 vCPUs (AMD EPYC).", "Our DFT code, r²SCAN single point (18 atoms, 200 k-points): 14 s on 16 vCPUs (AMD EPYC).", "Our DFT code, r²SCAN single point with band energies, 3 runs (18 atoms, 45 k-points): from 6 s (bands at 30 k-points) to 20 s (bands at 170 k-points) on 16 vCPUs, summing to 37 s.", "Our DFT code, HSE06 single point with band energies (18 atoms, 36 k-points, bands at 2 k-points): 2.1 min on 16 vCPUs (Intel Xeon).", "Our DFT code, r²SCAN single point with band energies (18 atoms, 96 k-points, bands at 4 k-points): 6 s on 16 vCPUs (AMD EPYC).", "Our DFT code, r²SCAN DFPT Γ-point phonons, permittivity and Born charges with their ground state (18 atoms, 45 k-points, further k-points of its own for the field's response): 96 s on 16 vCPUs (Intel Xeon).", "pydefect, finite-size charge corrections, 18 runs: 1 to 4 s each on 4 vCPUs, summing to 43 s.", "Its runs, timed or not, include those on the perfect crystal, and any on an element, but not those behind its hull of competing phases."]}}